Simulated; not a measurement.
{"formula": "C15H17ClO", "space_group": "P2_1", "property": "orbital make-up of the electronic states", "method": {"name": "r²SCAN+rVV10, with Löwdin's projections of the states", "program": "our DFT code", "known_error": "In our tests on 61 crystals, our DFT code and VASP agreed within 0.05 eV on a centre and 1 point on a share nine times in ten, but another choice of orbitals often changes a share by 10 to 60% of itself, and typically moves a centre by 0.1 eV, or by 0.3 for an early metal's d and 0.7 for a metal's p."}, "notes": ["Our DFT code projects the states on free atoms' orbitals, made orthogonal by Löwdin's method, and our own script averages over energy, so counts and shares are approximate.", "A shell's centre is the mean energy of the middle 80% of its filled states, over all its element's atoms, and its marks are the means around their 10% and 90% points. Its count includes its share of the bonds, so a formally empty shell has one too.", "What a shell has below the lowest energy that is counted, as in the 2s bands of N, O and F, is left out, so its count can be short.", "Energies are from the valence-band top, and states are counted down to −12 eV. A shell may have gaps between its marks, so its centre is a mean and needn't be a level. Weight in a distant band can pull a mark far out, and the centre too.", "The shares of the highest filled and the lowest empty state are means over any states that are degenerate with them. Those within 0.3 eV can differ, since a flatter band nearby can outweigh that state.", "The rest of the states lies in shells that aren't named, such as most elements' outer s, or in no orbital, as between the atoms.", "The remaining notes are on the crystal's structure and ground state.", "In a crystal of molecules, the gap in r²SCAN+rVV10 was typically 35 to 45% narrower than by G₀W₀ in our tests."], "structure": {"cell": {"a": 7.318, "b": 9.985, "c": 8.58, "beta": 100.9}, "sites": [["C", "2a", 0.0196, 0.003, 0.2811], ["C", "2a", 0.0313, 0.0877, 0.5617], ["C", "2a", 0.0532, 0.1229, 0.3952], ["C", "2a", 0.1234, 0.6476, 0.2255], ["C", "2a", 0.1436, 0.6222, 0.3826], ["C", "2a", 0.1815, 0.4549, 0.7627], ["C", "2a", 0.2113, 0.773, 0.0041], ["C", "2a", 0.2621, 0.685, 0.1327], ["C", "2a", 0.2669, 0.404, 0.623], ["C", "2a", 0.3201, 0.6351, 0.5033], ["C", "2a", 0.3362, 0.8097, 0.9086], ["C", "2a", 0.4038, 0.5, 0.5669], ["C", "2a", 0.4338, 0.163, 0.9377], ["C", "2a", 0.4421, 0.631, 0.16], ["C", "2a", 0.4871, 0.2531, 0.0609], ["H", "2a", -0.0185, 0.6443, 0.1589], ["H", "2a", 0.035, 0.707, 0.6534], ["H", "2a", 0.0688, 0.0316, 0.1728], ["H", "2a", 0.1087, 0.9204, 0.3345], ["H", "2a", 0.0714, 0.814, 0.9792], ["H", "2a", 0.1984, 0.1532, 0.4063], ["H", "2a", 0.1556, 0.378, 0.523], ["H", "2a", 0.1846, 0.3741, 0.8493], ["H", "2a", 0.2688, 0.5345, 0.8255], ["H", "2a", 0.2912, 0.6943, 0.6033], ["H", "2a", 0.2974, 0.1174, 0.9172], ["H", "2a", 0.2955, 0.8793, 0.8115], ["H", "2a", 0.3408, 0.3103, 0.6574], ["H", "2a", 0.4236, 0.6918, 0.4539], ["H", "2a", 0.4643, 0.4505, 0.4746], ["H", "2a", 0.4852, 0.5601, 0.2551], ["H", "2a", 0.4805, 0.0199, 0.3343], ["O", "2a", 0.1607, 0.032, 0.6498], ["Cl", "2a", 0.3287, 0.2941, 0.1809]], "relaxed_in": "r²SCAN+rVV10", "starting_structure": "a measured one from the Crystallography Open Database"}, "values": {"filled_shells": {"C 2p": {"electrons_per_atom": 2.9, "centre_eV": -4.51, "lower_mark_eV": -8.9, "upper_mark_eV": -1.3}, "H 1s": {"electrons_per_atom": 0.7, "centre_eV": -4.91, "lower_mark_eV": -9.7, "upper_mark_eV": -2.0}, "O 2p": {"electrons_per_atom": 4.6, "centre_eV": -3.09, "lower_mark_eV": -6.5, "upper_mark_eV": -0.2}, "Cl 3p": {"electrons_per_atom": 5.1, "centre_eV": -3.21, "lower_mark_eV": -6.6, "upper_mark_eV": -1.4}}, "shares_within_0.3_eV_of_the_valence_band_top_percent": {"C 2p": 61, "O 2p": 28, "Cl 3p": 6, "H 1s": 3, "the rest": 2}, "shares_within_0.3_eV_of_the_conduction_band_bottom_percent": {"C 2p": 78, "O 2p": 13, "H 1s": 3, "Cl 3p": 1, "the rest": 5}, "shares_of_the_highest_filled_state_percent": {"C 2p": 62, "O 2p": 27, "Cl 3p": 7, "H 1s": 2, "the rest": 2}, "shares_of_the_lowest_empty_state_percent": {"C 2p": 78, "O 2p": 13, "H 1s": 2, "Cl 3p": 1, "the rest": 5}}, "ground_state": {"method": "r²SCAN+rVV10", "program": "our DFT code", "energy_above_hull_meV_per_atom": 156, "magnetic_order": "none"}, "notes_on_the_results": {"notes": ["The remaining notes are on the crystal's structure and ground state.", "Its volume ends 7% smaller than in the measured structure from which it began. The calculation leaves out thermal and zero-point expansion."]}, "run_times": {"this_property": ["Our DFT code, r²SCAN+rVV10 single point with density of states (68 atoms, 36 k-points, 336-point k-mesh for the density of states): 3.4 min on 16 vCPUs (AMD EPYC)."]}}